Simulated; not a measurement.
{"formula": "Al6C3N2", "space_group": "R-3m", "property": "point defect", "of": {"defect": "P on C's site", "site": ["C", "6c", 0, 0, 0.1349]}, "method": {"name": "HSE06 supercell at one k-point, with the atoms held where r²SCAN left them after a search in PBEsol, and corrected for its size", "program": "VASP 6.6.1, with our DFT code for the band gap and the permittivities, and pydefect 0.10.1 for the correction", "known_error": "Twenty donors' levels were 0.13 eV from measured ones on average, but the eight deeper than 0.1 eV were 0.3 off and the worst 1.2; those tests had no host whose gap r²SCAN closes."}, "notes": ["Only the nearest neighbours are listed, so longer bonds may be left out."], "caution": "Some of these results are doubtful; see the notes after them.", "structure": {"cell": {"a": 3.257, "c": 40.257}, "sites": [["Al", "6c", 0, 0, 0.0873], ["Al", "6c", 0, 0, 0.1893], ["Al", "6c", 0, 0, 0.3087], ["C", "3a", 0, 0, 0], ["C", "6c", 0, 0, 0.1349], ["N", "6c", 0, 0, 0.2636]], "relaxed_in": "r²SCAN", "starting_structure": "a measured one from the Crystallography Open Database"}, "values": {"host_band_gap_eV": 0.41, "stable_charges": [1, 0], "further_charges_may_be_stable": true, "transition_levels": [{"charges": "+1/0", "above_valence_band_eV": null, "below_conduction_band_eV": null}]}, "ground_state": {"method": "r²SCAN", "program": "our DFT code", "energy_above_hull_meV_per_atom": 101, "magnetic_order": "none"}, "notes_on_the_results": {"notes": ["Charges from +1 to −1 were calculated, in a supercell of 99 atoms whose images lie 9.8 Å apart. There, at one mean-value k-point, away from Γ, VASP relaxed ten defect structures with PBEsol, and then, with r²SCAN, the best at each charge that the defect held. A relaxation stops, often at its first step in the second functional, once it is predicted to gain under 4 meV more in the first or 8 meV in the second, and that gain is counted. One that runs out of steps may have up to 50 meV left. The size correction (after Kumagai and Oba) uses a static permittivity of 12.2 to 13.2 by axis, from our DFT code's perturbation theory with r²SCAN. That functional gives this crystal next to no gap, so the permittivity is a rough one, from a coarse k-mesh that avoids the points of high symmetry, and with the response to a field in HSE06. Of two sites it is on the one that is lowest at a charge of +1, by 0.64 eV in PBEsol. Its other charges were started only there, and on another site its levels may differ.", "VASP then ran HSE06 on two of the defect's structures and on the perfect cell, with the atoms held. Those are the states that were stable in r²SCAN or might become so, and the hybrid hasn't tested any other charge. The valence-band top is the perfect cell's highest level, moved by r²SCAN's step from its k-point to the true top, and the gap of 0.4 eV is HSE06's by our DFT code.", "As the Fermi level rises through the gap, the defect's charge goes from +1 to 0. (+1/0) isn't settled: at a charge of 0, not every starting structure settled in the search for a distortion that traps its electron. It isn't known whether the defect can turn negative.", "Counting from the valence-band top, the study from r²SCAN's energies, in the same gap, has (+1/0) not settled.", "At a charge of +1, it has 5 Al at 2.18 to 2.46 Å, where C had 5 Al at 1.92 to 2.19 Å.", "In HSE06 some of the charge is in a band at a charge of 0, so that state is left out.", "At a charge of −1 the extra electrons spread widely from each of the search's usual starting structures that settled in PBEsol, whose conduction band lies too low. So four distorted starting structures were relaxed again at a k-point where that band lies 0.40 eV higher. The lowest structure that kept those electrons localised was relaxed in r²SCAN at the usual k-point, and kept them there too.", "These further numbers aren't settled. A state at a charge of 0 isn't counted, since some of the charge is in a band. If it is counted, then by HSE06's own states, at +1 and 0, (+1/0) lies 0.29 eV inside the conduction band. The energy of so spread an electron depends on the cell. At its one k-point, the perfect crystal's lowest empty level lies 0.56 eV above the conduction-band bottom, and the electron gains up to 0.12 eV by exchange with itself.", "In r²SCAN the crystal's bands meet or nearly do, so its step to the valence-band top is rough.", "The remaining notes are on the crystal's structure and ground state.", "The ground state's bands, in r²SCAN, touch or overlap only slightly, and that functional can close a real gap."]}, "run_times": {"this_property": ["Our DFT code, r²SCAN single point (11 atoms, 100 k-points): 5 s on 4 vCPUs (AMD EPYC).", "Our DFT code, HSE06 single point (11 atoms, 128 k-points): 14 s on 16 vCPUs (AMD EPYC).", "Our DFT code, r²SCAN single point with band energies (11 atoms, 196 k-points, bands at 4 k-points): 6 s on 4 vCPUs (AMD EPYC).", "Our DFT code, r²SCAN DFPT permittivity and Born charges with their ground state (11 atoms, 100 k-points): 41 s on 16 vCPUs (AMD EPYC).", "Our DFT code, HSE06 DFPT permittivity and Born charges with their ground state (11 atoms, 100 k-points): 31 min on 16 vCPUs (AMD EPYC).", "Our DFT code, r²SCAN DFPT Γ-point phonons with their ground state (11 atoms, 100 k-points): 2.1 min on 16 vCPUs (AMD EPYC).", "pydefect, finite-size charge corrections, 11 runs: 2 to 3 s each on 4 vCPUs (AMD EPYC), summing to 23 s.", "Its runs, timed or not, include those on the perfect crystal, and the semilocal search for the defect's structures."]}}